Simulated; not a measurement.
{"formula": "Y3Co2Ni", "space_group": "P4/mmm", "property": "magnetocrystalline anisotropy and orbital moments", "method": {"name": "r²SCAN with spin–orbit coupling, in the projected form, by second variation, summed by tetrahedra", "program": "dft", "known_error": "On 20 ferromagnetic metals in our tests, given their measured structures and orders, it had the measured easy direction for 16 and the anisotropy constant within a factor of two for 10, but another order can reverse its sign. r²SCAN has no unique form for spins that can tilt. On 60 random magnets with small cells, in the DFT code but with smearing, older PAW data and coarser k-meshes, the spin–orbit part in its multicollinear form, which we trust less, differed from the projected form's by a median of 21%, and had the other sign for 6. In the projected form, second variation came within 10% of self-consistent runs for 56 of the 58 of those that had both."}, "notes": ["The anisotropy is for 0 K, and includes the dipolar energy. We haven't tested the orbital moments against measurements.", "An element's sites are numbered as they come in the structure.", "The remaining notes are on the crystal's structure and ground state.", "r²SCAN puts the magnetic metals Cr, Fe and Co too low in energy beside many of their compounds, so one that has been made can seem unstable, most of all where that element is among its competing phases.", "r²SCAN can give a metal moments that are too large, or that the real one lacks, and can choose the wrong order."], "values": {"anisotropy_constant_MJ_per_m3": -0.11, "anisotropy_energy_meV_per_magnetic_atom": -0.041, "easy_plane_at_right_angles_to": "c", "direction_is_clear_of_the_k_point_error": true, "spin_magnetisation_T": 0.12, "orbital_moments_μB": {"spins along c": {"Y1": -0.012, "Y2": -0.006, "Co": 0.053, "Ni": 0.004}, "spins along a": {"Y1": -0.012, "Y2": -0.007, "Co": 0.054, "Ni": 0.016}}}, "structure": {"cell": {"a": 3.389, "c": 10.1}, "sites": [["Y", "1a", 0, 0, 0], ["Y", "2g", 0, 0, 0.3331], ["Co", "2h", 0.5, 0.5, 0.1709], ["Ni", "1d", 0.5, 0.5, 0.5]], "relaxed_in": "r²SCAN", "starting_structure": "a calculated one from the Alexandria database"}, "ground_state": {"method": "r²SCAN", "program": "dft", "energy_above_hull_meV_per_atom": 25, "magnetic_order": "ferromagnetic"}, "notes_on_the_results": {"notes": ["Spin–orbit coupling is added to the collinear state by second variation. In r²SCAN the spin moments within atomic spheres are Y1 −0.30, Y2 −0.18, Co 1.41, Ni 0.17 μB. The magnetic atoms are taken to be those of Co.", "The spins lie in the plane at right angles to c. Along c they cost 0.041 meV per magnetic atom more, so K = −0.112 MJ/m³, to within about 0.009 from the k-points and how they are summed.", "In meV per magnetic atom, the energy along a less that along c is made of −0.0359 from spin–orbit coupling in second variation with smearing, −0.0032 from removing the smearing and −0.0014 from the dipolar fields between the atoms (without a sample's shape). Half the change in each element's spin–orbit energy is Y −0.0083, Co −0.0315, Ni +0.0042. That splits what two elements cause together equally between them, and would add up to the first part if second order were exact.", "Orbital moments are means over a site's atoms, projected on orthogonalised (Löwdin) atomic orbitals, in second variation, and positive where parallel to the atom's spin.", "The anisotropy field 2|K|/M would be 2.36 T, but no field, magnetic hardness or energy product is given as a value where μ₀M is under 0.2 T.", "The dipolar part is summed over the spin density of the run without spin–orbit coupling. It leaves out each atom's field on itself, taking an atom to be all the points that lie nearest to it. With touching spheres as the atoms, it would be −0.0008 meV per magnetic atom, in place of −0.0014.", "In its projected form, r²SCAN sees the spin density only along the direction that is being tested, so a tilt of the spins away from that direction has no exchange field.", "The finest k-mesh has 3,456 points. The directions' energies are summed on it by tetrahedra, which have no smearing but converge more slowly with the k-mesh. The density, the spin and orbital moments and the elements' shares have a Gaussian smearing of 0.1 eV. The PAW data and the cutoff, of 561 eV, are the defaults of the DFT code."]}, "run_times": {"this_property": ["r²SCAN single point (6 atoms, 432 k-points, spin-polarised): 46 s on 4 vCPUs (Intel Xeon).", "NumPy and SciPy, dipolar sum over the spin density: 6 s on 4 vCPUs (Intel Xeon).", "r²SCAN single point with force-theorem magnetic anisotropy, continued from the converged state (6 atoms, 432 k-points, 3,456-point k-mesh for the non-self-consistent bands, spin-polarised): 4.8 min on 4 vCPUs (Intel Xeon).", "Together these used 23 vCPU-minutes."]}}